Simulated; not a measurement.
{"film": "amorphous In–La oxide (In:La = 5:1)", "defect": "one added H", "method": "Plane-wave PAW DFT in our DFT code, at the one k-point (¼, ¼, ¼) and at the film's own fixed lattice. r²SCAN found the structures, with the middle of a smooth cutoff at 330 eV in the searches and then at 540 eV. HSE06, DD-PBE0 and HISS are single points at those structures, at 510 eV. DD-PBE0 has 1/ε∞ = 0.245 of exact exchange, by the film's calculated ε∞, and HISS is a double range-separated hybrid. An even number of electrons was relaxed without spin, and then tested for a lower magnetic state in r²SCAN, but in the hybrids only at saddles with a narrow gap. \"HSE06, relaxed\" is no single point, but has each structure converged again in HSE06. At each charge DFT relaxed starting structures about the site, and for a full shell that stayed there a learned potential proposed more. The lowest form at the site was taken, which needn't be the lowest in the cell. Where hops were searched, it then settled, step by step, into any lower minimum that it reaches with its electrons kept, either over less than 0.2 eV or, if that minimum is no hop away, by a way no higher than its lowest hop. Values are for the settled form unless they say otherwise. H was searched throughout one sphere, of radius 3.5 Å about an O, so its forms lie at different places. At +1 it's a hydroxyl. At −1 it was searched as H⁻ on metal, and separately as a hydroxyl beside two electrons that metals trap within 4.2 Å of the H, and a level takes the lower of those in each method unless it says otherwise. That second search mostly began by drawing two metals together as the O between them made way, or by making room for a lone pair on any Sn, Sb or Ge. It had no learned potential, hops or settling, so how fast its form arises is unknown, and charge 0 wasn't started from it. A formation energy has the Fermi level at the conduction edge, counts O from ½O₂ and H from ½H₂ at rest, and has Kumagai and Oba's correction for a charge's images. A level (q/q′) is the Fermi level at which those charges tie. Levels are counted from the same method's conduction edge in the perfect cell, with its atoms at rest, so a negative one is in the gap and a positive one in the band. A hop moves an O or H by over 1.5 Å to another site, or changes what an H is bonded to. It keeps any trapped electrons at every minimum and saddle on its way, and in r²SCAN has a barrier back of at least 0.15 eV. Its barrier is r²SCAN's highest saddle over the start, with no zero-point energy or correction for images. Where it has several, those within 0.1 eV of that one were tested too, and some lower ones, as where its prefactor is large. Its rate adds the waiting time over any of them that lengthens the wait by a quarter or more in some method. An untested one may still be the slowest. A rate is along that one way, and counts no time in any minimum but the start. A hop's end may fall further. A single hop may be undone, so these aren't the activation energies of diffusion. Rates are from harmonic transition-state theory with quantum modes and no thermal expansion, times Skodje and Truhlar's tunnelling factor for a parabolic barrier. A prefactor is one saddle's rate divided by exp(−barrier/kT), so it includes the zero-point energy, which the barrier leaves out. Every method's rate has r²SCAN's prefactor, in which any other mode within 15 cm⁻¹ of zero counts as 15. A site that has no such form, as one that traps nothing, has no value. A hop is a site's lowest of its sort in r²SCAN, even where the defect would sooner ionise. A site has no value where none of that sort was converged, and may have none where its search suggests a lower one, so those that have one needn't be typical. Nor has it one in a method in which the hop is shallow, with a filled level at its start or a counted saddle over the conduction edge or within 0.3 eV of it. Two sites of a cell that give the same values, as where they lead to one form, count once. Each quantity is over the sites that have it in all the methods shown, and a method that lacks over a fifth of its sites isn't shown. Sites are grouped by the metals about the vacant site, the hydroxyl's O or the hydride, and for a level about the O that was taken out.", "film's_making": "The film is modelled by 6 cubic and periodic cells of 150 atoms, with no surface and no hydrogen of their own. They're fully oxidised (In at +3, La at +3), so no cation dopes them, and they have no carriers. A learned potential cooled each from a melt, at 30 K/ps from 1,900 to 700 K, at no pressure. Its cations began mixed at random, and cells so small can't show whether they would separate. r²SCAN relaxed the cells to zero pressure, though a cube keeps a shear stress, mostly of 1 to 2 GPa, and aged them: it put a vacancy (neutral, and +2) or a proton at each O, or a hydride beside each metal atom, relaxed, undid that and relaxed again, and kept forms that were over 0.04 eV lower with no O–O or metal–metal bond. A wider search can still find lower ones. A sputtered or ALD film isn't made so, and its structure may differ.", "known_errors": {"levels": "A random sample of defects was repeated, across some tens of amorphous oxides of In or Sn with various other cations. At the same structures, 34 r²SCAN levels differed in VASP by 0.03 eV, and 70 formation energies by 0.05 (root mean squares; 2 and 4% of the gap). From each method's conduction edge, 136 levels lay on average 0.53 eV higher in r²SCAN than in the RPA with G₀W₀'s edge, and 0.38 higher in HSE06 (20 and 14% of G₀W₀'s gap). DD-PBE0's and HISS's differed from the RPA's by 2 and 4% of it (root mean squares), though their gaps are 19 and 23% wider. None of those was a one-electron level, or that of a hydroxyl's own search. At 16 sites in ten oxides with other cations than In, Ga and Zn, about 50% more starts were added to r²SCAN's search for a hydroxyl at −1. Fourteen kept their energy within 0.05 eV. One came out 0.09 eV higher, and one 0.74 lower, which lowers its level by about a third of r²SCAN's gap. The following tests are of the same methods in amorphous In–Ga–Zn oxides. At 34 sites r²SCAN's search was repeated with twice the effort and another seed. Of their 60 forms, 49 kept their energy within 0.05 eV. Seven came out lower, by up to 0.4 eV (about 30% of r²SCAN's gap), and four higher, by up to 0.75. Forms in five compositions were relaxed again in cells eight times as large, in r²SCAN at the lower cutoff and with no new search. Some bare vacancies then gave their electrons to the band, and fell by 0.4 to 1.5 eV (30% of r²SCAN's gap or more), so the small cell can hold forms that a film wouldn't. They were all three neutral ones whose filled level lay within 0.3 eV of the conduction edge, three of 13 from there to 0.7, and seven of nine at +1 within 0.6, but none of 13 deeper forms. With electrons kept at the defect, 39 levels moved by 0.05 eV (root mean square; 4% of that gap), and 81 formation energies by 0.06, but 20 others, in which more than five atoms move over 0.5 Å, by 0.18 (15%). Those tests were made before the hydroxyl was searched at −1. With about twice the starts its energy stayed within 0.05 eV at 17 of 24 sites, fell at six, by up to 0.3 eV (about 25% of r²SCAN's gap), and rose at one, by 0.4. A site then also starts from the whole cell's other minima, which lowered about one in eight, by a median of 0.3 eV and up to 1.2. Others may be missed by as much. In cells eight times as large, 20 forms with two electrons trapped beside one H were relaxed again too. Five of the nine whose filled level lay over r²SCAN's conduction edge or within 0.3 eV of it gave them to the band, but none of 11 deeper ones. With their electrons kept, their levels moved by 0.05 eV (root mean square; 3% of r²SCAN's gap). With the hydroxyl, 13 r²SCAN levels differed in VASP by 0.02 eV (2% of the gap), and 11 lay on average 0.57 eV over the RPA's, HSE06's 0.36 over, DD-PBE0's 0.04 under and HISS's 0.06 over (19, 12, 1 and 2% of G₀W₀'s gap). The correction for images puts its whole charge at the H, which by a model of two point charges lowers its level by about 0.02 eV.", "hops": "A random sample of defects was repeated, across some tens of amorphous oxides of In or Sn with various other cations. At the same structures, 55 r²SCAN barriers differed in VASP by 0.04 eV (root mean square; 5% of their mean). Against the RPA at the same structures, 227 barriers differed by 14% of their mean in r²SCAN, 8% in HSE06, 7% in DD-PBE0 and 18% in HISS (root mean squares). On average r²SCAN's were 7% lower, and HISS's 7% higher. The following tests are of the same methods in amorphous In–Ga–Zn oxides, and not in this film. At 34 sites r²SCAN's search was repeated with twice the effort and another seed. Of their 50 lowest barriers, 37 stayed within 0.05 eV. The rest moved by a median of 24%, and three several-fold, mostly as the defect began in another form. At the full cutoff and with opposite finite differences, 12 hops' r²SCAN prefactors moved by 0.08 of a decade (root mean square; 20%), but the harmonic approximation itself wasn't tested. Converged again in cells eight times as large, in r²SCAN at the lower cutoff, 61 barriers moved by 0.10 eV (root mean square; 12% of their mean), and most where the defect rearranges the film widely. Nine more had saddles whose filled level lay over r²SCAN's conduction edge or within 0.3 eV of it, and at least four of those ionised. Even with their electrons kept at the defect, the nine fell by 25% on average (17% in HSE06 at those structures), and two by over 75%. "}, "lab_check": {"levels": "Nothing that this method gives for defects in this film has been checked against measurements. Against six measured amorphous oxides with Sn or Mg, HSE06's gaps were on average 31% too narrow, and HISS's and DD-PBE0's 12 and 15% off (root mean squares). What follows is of the same method in oxides of In, Ga and Zn alone. We found no measured thermodynamic level or formation energy of this defect in an amorphous film, so those and their trends with composition are unchecked. r²SCAN and HSE06 make H a shallow donor in crystalline ZnO, In₂O₃ and β-Ga₂O₃, as H or muonium is observed to be, while DD-PBE0 and HISS put its (+1/−1) level 0.3 eV under β-Ga₂O₃'s conduction edge. In dense amorphous InGaZnO₄ each method makes the lowest H⁺ stabler than the lowest H⁻ up to the conduction edge, in all eight cells, and in HSE06 no neutral atom was stable at any of 58 sites, as measured carriers and muons imply. A hydroxyl beside two trapped electrons, which was searched after that check, is stabler than the cell's lowest H⁺ at the edge in one of them in DD-PBE0 and HISS, and in none in r²SCAN or HSE06. With no bar set, H⁻'s filled level there (at the 50 or so sites where it stood out from the valence band) was on average 27% shallower in HSE06 than a measured state that grows with H but may be OH's, and 3 to 6% deeper in HISS and DD-PBE0. Five of hydrogen's harmonic wavenumbers in crystalline ZnO and In₂O₃ were 5.3% from measured ones in r²SCAN (root mean square, with the stretches' anharmonicity taken out), which just misses our bar of 5%. HSE06's gap of amorphous InGaZnO₄ is 21% under measured ones, and DD-PBE0's and HISS's are 8 to 9% over.", "hops": "Nothing that this method gives for defects in this film has been checked against measurements. Against six measured amorphous oxides with Sn or Mg, HSE06's gaps were on average 31% too narrow, and HISS's and DD-PBE0's 12 and 15% off (root mean squares). What follows is of the same method in oxides of In, Ga and Zn alone. We found no measurement of single hops in a film, or of H⁻'s, so only H⁺'s long-range diffusion was tested. For H⁺ in crystalline In₂O₃, HSE06's diffusivity at 450 °C was 6 times the measured one, within our bar of 30 times, but its activation energy was 44% (0.21 eV) too high, which misses our bar of 25%. In amorphous InGaZnO₄, HSE06's diffusivity (a geometric mean of eight cells) was off from four measured ones by a factor of 12 (from the logarithms' root mean square), within the bar of 30, being about 12 times too low at 100 °C and 19 times too high at 400. Its activation energy was 54% (0.44 eV) over the slope through those four, which misses the bar of 25%, and the other methods' were 46 to 68% over. The search was widened after the first comparison, in which HSE06 had a factor of 14 and 61%. The four are from one study, by way of a later paper's figure, of films rich in H whose ratio we took to be 1:1:1, and don't lie on one line: deuterium's slope up to 200 °C is 0.89 eV, and H's from 300 °C is 1.29. In crystalline ZnO, where we set no bar as measured slopes disagree, HSE06's diffusivity at 300 °C was about 85 times two measured ones, which traps may lower. Models of films' anneals and transistors' drift that were built on like calculations have missed their tests against measurements."}, "density_g/cm³": 6.82, "sites": "12 in 6 cells, each chosen at random, apart from its cell's others", "mean_gap_eV": {"r²SCAN": 1.59, "HSE06": 2.48, "DD-PBE0": 3.13, "HISS": 3.32, "HSE06, relaxed": 2.55}, "sites_that_trap_no_further_electrons_in_r²SCAN,_which_alone_searched_them": 0, "other_sites_by_their_stable_charge_at_the_conduction_edge,_before_any_hop": {"r²SCAN": {"+1": 12}, "HSE06": {"+1": 12}, "DD-PBE0": {"+1": 11, "−1": 1}, "HISS": {"+1": 11, "−1": 1}, "HSE06, relaxed": {"+1": 9}}, "the level (+1/−1) from the conduction edge, in eV": {"sites": 12, "mean": {"r²SCAN": 0.78, "HSE06": 0.64, "DD-PBE0": 0.34, "HISS": 0.4}, "standard_deviation": {"r²SCAN": 0.29, "HSE06": 0.3, "DD-PBE0": 0.3, "HISS": 0.32}, "least": {"r²SCAN": 0.3, "HSE06": 0.06, "DD-PBE0": -0.23, "HISS": -0.3}, "most": {"r²SCAN": 1.55, "HSE06": 1.3, "DD-PBE0": 1.01, "HISS": 0.97}, "note": "At 5 of those 12 sites it rests on a form that is shallow in r²SCAN, with a filled level over the conduction edge or within 0.3 eV of it, and half or more of such forms ionised in a larger cell of an In–Ga–Zn oxide."}, "the level (+1/−1) from the conduction edge once each charge has made the most downhill of its lowest few hops, if any, in eV": {"sites": 12, "mean": {"r²SCAN": 0.8, "HSE06": 0.65, "DD-PBE0": 0.35, "HISS": 0.4}, "standard_deviation": {"r²SCAN": 0.28, "HSE06": 0.3, "DD-PBE0": 0.3, "HISS": 0.33}, "least": {"r²SCAN": 0.3, "HSE06": 0.06, "DD-PBE0": -0.23, "HISS": -0.3}, "most": {"r²SCAN": 1.51, "HSE06": 1.3, "DD-PBE0": 1.01, "HISS": 0.97}, "note": "At 5 of those 12 sites it rests on a form that is shallow in r²SCAN, with a filled level over the conduction edge or within 0.3 eV of it, and half or more of such forms ionised in a larger cell of an In–Ga–Zn oxide."}, "the formation energy at charge +1, in eV": {"sites": 11, "mean": {"r²SCAN": -0.88, "HSE06": -0.82, "DD-PBE0": -0.53, "HISS": -0.59, "HSE06, relaxed": -0.79}, "standard_deviation": {"r²SCAN": 0.27, "HSE06": 0.3, "DD-PBE0": 0.3, "HISS": 0.36, "HSE06, relaxed": 0.31}, "least": {"r²SCAN": -1.49, "HSE06": -1.42, "DD-PBE0": -1.13, "HISS": -1.18, "HSE06, relaxed": -1.4}, "most": {"r²SCAN": -0.5, "HSE06": -0.43, "DD-PBE0": -0.13, "HISS": -0.06, "HSE06, relaxed": -0.39}}, "the formation energy at charge −1, in eV": {"sites": 10, "mean": {"r²SCAN": 0.74, "HSE06": 0.52, "DD-PBE0": 0.23, "HISS": 0.28, "HSE06, relaxed": 0.48}, "standard_deviation": {"r²SCAN": 0.45, "HSE06": 0.41, "DD-PBE0": 0.41, "HISS": 0.42, "HSE06, relaxed": 0.41}, "least": {"r²SCAN": -0.17, "HSE06": -0.38, "DD-PBE0": -0.67, "HISS": -0.66, "HSE06, relaxed": -0.42}, "most": {"r²SCAN": 1.62, "HSE06": 1.18, "DD-PBE0": 0.9, "HISS": 0.76, "HSE06, relaxed": 1.15}, "note": "At 4 of those 10 sites it rests on a form that is shallow in r²SCAN, with a filled level over the conduction edge or within 0.3 eV of it, and half or more of such forms ionised in a larger cell of an In–Ga–Zn oxide."}, "the highest filled Kohn–Sham level with over 8% on H, where that is near or over the valence edge, at charge −1, from the conduction edge, in eV": {"sites": 7, "mean": {"r²SCAN": -1.22, "HSE06": -1.99, "DD-PBE0": -2.64, "HISS": -2.73, "HSE06, relaxed": -2.06}, "standard_deviation": {"r²SCAN": 0.26, "HSE06": 0.29, "DD-PBE0": 0.29, "HISS": 0.32, "HSE06, relaxed": 0.29}, "least": {"r²SCAN": -1.48, "HSE06": -2.3, "DD-PBE0": -2.95, "HISS": -3.07, "HSE06, relaxed": -2.34}, "most": {"r²SCAN": -0.82, "HSE06": -1.54, "DD-PBE0": -2.19, "HISS": -2.23, "HSE06, relaxed": -1.58}, "note": "It leaves out any site whose level is buried in the valence band in one of these methods, and so may be too shallow."}, "the trapped electrons' Kohn–Sham level, where it's the highest filled one, at charge −1, from the conduction edge, in eV": {"sites": 10, "mean": {"r²SCAN": -0.44, "HSE06": -0.94, "DD-PBE0": -1.56, "HISS": -1.4, "HSE06, relaxed": -1.04}, "standard_deviation": {"r²SCAN": 0.31, "HSE06": 0.37, "DD-PBE0": 0.38, "HISS": 0.44, "HSE06, relaxed": 0.3}, "least": {"r²SCAN": -0.97, "HSE06": -1.56, "DD-PBE0": -2.2, "HISS": -2.13, "HSE06, relaxed": -1.6}, "most": {"r²SCAN": -0.04, "HSE06": -0.47, "DD-PBE0": -1.09, "HISS": -0.88, "HSE06, relaxed": -0.68}, "note": "It leaves out any site whose level is buried in the valence band in one of these methods, and so may be too shallow. At 4 of those 10 sites it rests on a form that is shallow in r²SCAN, with a filled level over the conduction edge or within 0.3 eV of it, and half or more of such forms ionised in a larger cell of an In–Ga–Zn oxide."}, "the level (+1/−1) from the conduction edge with H⁻ alone at −1, in eV": {"sites": 11, "mean": {"r²SCAN": 1.07, "HSE06": 1.0, "DD-PBE0": 0.7, "HISS": 0.72, "HSE06, relaxed": 0.96}, "standard_deviation": {"r²SCAN": 0.27, "HSE06": 0.27, "DD-PBE0": 0.27, "HISS": 0.29, "HSE06, relaxed": 0.28}, "least": {"r²SCAN": 0.8, "HSE06": 0.67, "DD-PBE0": 0.38, "HISS": 0.31, "HSE06, relaxed": 0.62}, "most": {"r²SCAN": 1.62, "HSE06": 1.55, "DD-PBE0": 1.26, "HISS": 1.29, "HSE06, relaxed": 1.53}}, "the formation energy at charge −1 with H⁻ alone, in eV": {"sites": 12, "mean": {"r²SCAN": 1.27, "HSE06": 1.19, "DD-PBE0": 0.89, "HISS": 0.88, "HSE06, relaxed": 1.14}, "standard_deviation": {"r²SCAN": 0.37, "HSE06": 0.35, "DD-PBE0": 0.35, "HISS": 0.37, "HSE06, relaxed": 0.35}, "least": {"r²SCAN": 0.65, "HSE06": 0.56, "DD-PBE0": 0.25, "HISS": 0.21, "HSE06, relaxed": 0.52}, "most": {"r²SCAN": 1.87, "HSE06": 1.73, "DD-PBE0": 1.43, "HISS": 1.45, "HSE06, relaxed": 1.69}, "HSE06's_mean_by_the_metals": {"In2": "1.22 at 5 sites", "In2La": "1.23 at 4 sites"}}, "the energy at charge −1 of the hydroxyl beside trapped electrons, over H⁻'s, in eV": {"sites": 10, "mean": {"r²SCAN": -0.6, "HSE06": -0.73, "DD-PBE0": -0.72, "HISS": -0.66, "HSE06, relaxed": -0.72}, "standard_deviation": {"r²SCAN": 0.3, "HSE06": 0.31, "DD-PBE0": 0.3, "HISS": 0.36, "HSE06, relaxed": 0.31}, "least": {"r²SCAN": -1.01, "HSE06": -1.21, "DD-PBE0": -1.21, "HISS": -1.21, "HSE06, relaxed": -1.21}, "most": {"r²SCAN": -0.14, "HSE06": -0.23, "DD-PBE0": -0.23, "HISS": -0.04, "HSE06, relaxed": -0.23}, "note": "At 4 of those 10 sites it rests on a form that is shallow in r²SCAN, with a filled level over the conduction edge or within 0.3 eV of it, and half or more of such forms ionised in a larger cell of an In–Ga–Zn oxide."}, "the barrier of the lowest hop found at charge +1 (the proton moves to another O), in eV": {"sites": 9, "mean": {"r²SCAN": 0.65, "HSE06": 0.68, "DD-PBE0": 0.68, "HISS": 0.74, "HSE06, relaxed": 0.68}, "standard_deviation": {"r²SCAN": 0.31, "HSE06": 0.31, "DD-PBE0": 0.31, "HISS": 0.34, "HSE06, relaxed": 0.31}, "least": {"r²SCAN": 0.3, "HSE06": 0.3, "DD-PBE0": 0.29, "HISS": 0.29, "HSE06, relaxed": 0.29}, "most": {"r²SCAN": 1.18, "HSE06": 1.18, "DD-PBE0": 1.18, "HISS": 1.2, "HSE06, relaxed": 1.17}}, "log10 of the rate per second of the lowest hop found at charge +1 (the proton moves to another O), at 100 °C": {"sites": 9, "mean": {"r²SCAN": 4.9, "HSE06": 4.6, "DD-PBE0": 4.6, "HISS": 3.8, "HSE06, relaxed": 4.6}, "standard_deviation": {"r²SCAN": 4.4, "HSE06": 4.1, "DD-PBE0": 4.2, "HISS": 4.2, "HSE06, relaxed": 4.1}}, "log10 of the rate per second of the lowest hop found at charge +1 (the proton moves to another O), at 250 °C": {"sites": 9, "mean": {"r²SCAN": 7.3, "HSE06": 7.0, "DD-PBE0": 7.0, "HISS": 6.4, "HSE06, relaxed": 7.0}, "standard_deviation": {"r²SCAN": 3.1, "HSE06": 2.9, "DD-PBE0": 2.9, "HISS": 3.0, "HSE06, relaxed": 2.9}}, "log10 of the rate per second of the lowest hop found at charge +1 (the proton moves to another O), at 400 °C": {"sites": 9, "mean": {"r²SCAN": 8.6, "HSE06": 8.4, "DD-PBE0": 8.4, "HISS": 7.9, "HSE06, relaxed": 8.4}, "standard_deviation": {"r²SCAN": 2.4, "HSE06": 2.2, "DD-PBE0": 2.3, "HISS": 2.3, "HSE06, relaxed": 2.2}}, "the barrier of the lowest hop found at charge −1 (H moves among the metals), in eV": {"sites": 12, "mean": {"r²SCAN": 0.64, "HSE06": 0.63, "DD-PBE0": 0.63, "HISS": 0.67, "HSE06, relaxed": 0.63}, "standard_deviation": {"r²SCAN": 0.31, "HSE06": 0.29, "DD-PBE0": 0.29, "HISS": 0.32, "HSE06, relaxed": 0.3}, "least": {"r²SCAN": 0.32, "HSE06": 0.33, "DD-PBE0": 0.33, "HISS": 0.32, "HSE06, relaxed": 0.35}, "most": {"r²SCAN": 1.4, "HSE06": 1.35, "DD-PBE0": 1.35, "HISS": 1.4, "HSE06, relaxed": 1.37}, "HSE06's_mean_by_the_metals": {"In2": "0.58 at 5 sites", "In2La": "0.71 at 4 sites"}}, "log10 of the rate per second of the lowest hop found at charge −1 (H moves among the metals), at 100 °C": {"sites": 12, "mean": {"r²SCAN": 4.4, "HSE06": 4.4, "DD-PBE0": 4.4, "HISS": 3.9, "HSE06, relaxed": 4.4}, "standard_deviation": {"r²SCAN": 4.4, "HSE06": 3.9, "DD-PBE0": 3.9, "HISS": 4.2, "HSE06, relaxed": 4.0}}, "log10 of the rate per second of the lowest hop found at charge −1 (H moves among the metals), at 250 °C": {"sites": 12, "mean": {"r²SCAN": 6.8, "HSE06": 6.8, "DD-PBE0": 6.8, "HISS": 6.5, "HSE06, relaxed": 6.9}, "standard_deviation": {"r²SCAN": 3.2, "HSE06": 2.8, "DD-PBE0": 2.8, "HISS": 3.0, "HSE06, relaxed": 2.8}}, "log10 of the rate per second of the lowest hop found at charge −1 (H moves among the metals), at 400 °C": {"sites": 12, "mean": {"r²SCAN": 8.2, "HSE06": 8.2, "DD-PBE0": 8.2, "HISS": 7.9, "HSE06, relaxed": 8.2}, "standard_deviation": {"r²SCAN": 2.5, "HSE06": 2.2, "DD-PBE0": 2.2, "HISS": 2.3, "HSE06, relaxed": 2.2}}, "the barrier of the lowest hop found at charge −1 (from H on metal to a hydroxyl), in eV": {"sites": 8, "mean": {"HSE06": 1.18, "DD-PBE0": 1.19, "HISS": 1.36, "HSE06, relaxed": 1.17}, "standard_deviation": {"HSE06": 0.4, "DD-PBE0": 0.4, "HISS": 0.48, "HSE06, relaxed": 0.4}, "least": {"HSE06": 0.55, "DD-PBE0": 0.56, "HISS": 0.58, "HSE06, relaxed": 0.54}, "most": {"HSE06": 1.78, "DD-PBE0": 1.79, "HISS": 1.99, "HSE06, relaxed": 1.76}, "note": "In r²SCAN the hop is shallow at 2 of them, where a larger cell would probably lower its barrier."}, "log10 of the rate per second of the lowest hop found at charge −1 (from H on metal to a hydroxyl), at 100 °C": {"sites": 7, "mean": {"HSE06": -0.7, "DD-PBE0": -0.8, "HISS": -3.2, "HSE06, relaxed": -0.7}, "standard_deviation": {"HSE06": 4.2, "DD-PBE0": 4.2, "HISS": 5.3, "HSE06, relaxed": 4.2}}, "log10 of the rate per second of the lowest hop found at charge −1 (from H on metal to a hydroxyl), at 250 °C": {"sites": 7, "mean": {"HSE06": 3.2, "DD-PBE0": 3.1, "HISS": 1.4, "HSE06, relaxed": 3.2}, "standard_deviation": {"HSE06": 3.0, "DD-PBE0": 3.0, "HISS": 3.8, "HSE06, relaxed": 3.0}}, "log10 of the rate per second of the lowest hop found at charge −1 (from H on metal to a hydroxyl), at 400 °C": {"sites": 7, "mean": {"HSE06": 5.4, "DD-PBE0": 5.3, "HISS": 4.0, "HSE06, relaxed": 5.4}, "standard_deviation": {"HSE06": 2.3, "DD-PBE0": 2.3, "HISS": 3.0, "HSE06, relaxed": 2.3}}}